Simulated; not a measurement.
{"formula": "Sr3Ir4Zn2", "space_group": "C2/m", "property": "magnetic moments under pressure", "method": {"name": "r²SCAN, from cells of slightly less and more volume with the shape and atoms relaxed, at 0 K", "program": "dft", "known_error": "In our tests of r²SCAN on three strongly magnetic metals, the net moment's fall with pressure was within 12% of the measured one in two of them, but three times too small in YFe₂, and in 29 crystals whose d ln m/d ln V was 1 or more, another meta-GGA found no magnetic order in half, and typically differed by a factor of two in the rest."}, "notes": ["The values leave out spin–orbit coupling.", "The remaining notes are on the crystal's structure and ground state.", "The magnetic orders were compared without spin–orbit coupling, which is strong on Ir, and can change which is lowest."], "caution": "The crystal's structure or ground state is in some doubt; see the notes after the results.", "values": {"log_moment_slope_with_log_volume": 3.92, "hydrostatic_bulk_modulus_GPa": 85.6}, "structure": {"cell": {"a": 11.124, "b": 4.401, "c": 8.524, "beta": 103.59}, "sites": [["Sr", "2a", 0, 0, 0], ["Sr", "4i", 0.3726, 0, 0.6247], ["Ir", "4i", 0.0813, 0, 0.6289], ["Ir", "4i", 0.2399, 0, 0.9222], ["Zn", "4i", 0.3327, 0, 0.2313]], "relaxed_in": "r²SCAN", "starting_structure": "a calculated one from the Open Quantum Materials Database"}, "ground_state": {"method": "r²SCAN", "program": "dft", "energy_above_hull_meV_per_atom": 1, "magnetic_order": "ferromagnetic", "kind_of_order_is_decided_in_this_method": false}, "notes_on_the_results": {"notes": ["With 2% less and more volume (steps of 0.02 in ln V), and the shape and atoms relaxed, in the same magnetic order, the pressure changes by +1.78 and −1.64 GPa, which is a bulk modulus of 85.6 GPa. Each 1% of volume changes a by 0.49%, b by 0.27% and c by 0.31%, and the angles too.", "The integral of the spin density's size, which is 0.17 μB per atom, changes by −8.54% when squeezed and by +7.13% when stretched, so d ln m/d ln V is 3.92. The net moment changes by −0.101 and +0.083 μB per formula unit.", "The remaining notes are on the crystal's structure and ground state.", "The magnetic order is undecided, since the lowest states are too close to rank with confidence. DFT often gives a metal weak moments that the real one lacks, so this one's may not be real."]}, "run_times": {"this_property": ["r²SCAN relaxation in a fixed cell, 9 runs (9 atoms, 480 k-points, spin-polarised): from 38 s (3 steps) to 78 s (5 steps) on 16 vCPUs (AMD EPYC), summing to 8.7 min."]}}